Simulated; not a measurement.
{"formula": "PuTiI4", "space_group": "C2/m", "property": "band gap", "method": {"name": "HSE06, without phonons or spin–orbit coupling", "program": "dft", "known_error": "We have no test on such magnets, and in our tests on four magnetic dioxides of actinides HSE06 missed the measured gap by 0.3 eV on average."}, "notes": ["The least direct gap is taken within one spin.", "HSE06 can hold up moments and open a false gap in a compound that is really a metal, as many with one d electron or a mixed valence are.", "HSE06 with spin–orbit coupling isn't set up here for magnets.", "Spin–orbit coupling, which is left out, splits a partly filled f shell, and may change this gap markedly.", "Coordinates of k are in the reciprocal axes of the conventional cell.", "The remaining notes are on the crystal's structure and ground state.", "A partly filled 5f shell has several states in r²SCAN, and a calculation can end in one that is up to 0.1 eV per atom above the lowest, with another gap and another ranking of the magnetic orders. In our tests, r²SCAN's volumes for metals with moments on plutonium ran from 6% too small to 10% too large.", "The ground state's moments on plutonium are the spins alone, without the orbital moments that spin–orbit coupling brings. The real moments on plutonium, and their order, may be quite different, and in many such metals they vanish.", "DFT can miss strong correlation in the 5f bands of plutonium, so the real states at the Fermi level may be quite different.", "r²SCAN+U+rVV10 can choose the wrong magnetic order, or give one to a crystal that really has none."], "caution": "Some of these results are doubtful; see the notes after them.", "structure": {"cell": {"a": 14.264, "b": 4.353, "c": 7.399, "beta": 99.98}, "sites": [["Pu", "2a", 0, 0, 0], ["Ti", "2d", 0, 0.5, 0.5], ["I", "4i", 0.1229, 0, 0.3983], ["I", "4i", 0.3677, 0, 0.1376]], "relaxed_in": "r²SCAN+U+rVV10 (U = 1.4 eV on Ti)", "starting_structure": "a calculated one from the Alexandria database"}, "values": {"band_gap_eV": 0.47, "gap_type": "indirect", "valence_top_at": "Γ", "conduction_bottom_at": "zone-boundary point k = (0.5, 0.5, −0.5)", "least_direct_gap_eV": 0.68, "least_direct_gap_at": "zone-boundary point k = (0.5, 0.5, −0.5)", "band_gap_with_spin_orbit_eV": null, "sizes_of_the_largest_moments_within_atomic_spheres_μB": {"Pu": 5.6, "Ti": 1.74}}, "ground_state": {"method": "r²SCAN+U+rVV10", "program": "dft", "energy_above_hull_meV_per_atom": 53, "band_gap_eV": 0.0, "band_gap_with_spin_orbit_eV": 0.0, "magnetic_order": "ferromagnetic", "kind_of_order_is_decided_in_this_method": false}, "notes_on_the_results": {"notes": ["Both edges belong to the majority spin.", "HSE06's state is the lower of two that were found with the d or f orbitals filled differently, by 3 meV per atom.", "The remaining notes are on the crystal's structure and ground state.", "The lowest calculated mixture of competing phases rests on the fitted energy of Ti, with which that metal's compounds are usually off by 0.1 eV for each of its atoms, and seldom by over 0.3. Alloys and other metal-rich compounds of Ti are left out in r²SCAN+U+rVV10, and one of them might lower the mixture.", "The magnetic order is undecided, since the lowest states are too close to rank with confidence.", "The crystal comes out as a metal with its U, which suits insulators: a U favours moments, and an order of charges or orbitals that would open a gap can be missed.", "Spin–orbit coupling takes the ground state's density of states at the Fermi level from 0.41 to 0.69 per eV per atom. So large a change may come from a sharp peak, and is then unreliable."]}, "run_times": {"this_property": ["HSE06 single point with band energies, 3 runs (6 atoms, 72 k-points, bands at 7 k-points, spin-polarised): 7.8 to 33 min each on 16 vCPUs, summing to 49 min.", "PBEsol+U single point, 2 runs (6 atoms, 12 k-points, spin-polarised): 51 s to 2.1 min each on 4 vCPUs (Intel Xeon).", "PBEsol+U search for the lowest filling of the orbitals (6 atoms, 12 k-points, spin-polarised, light settings): 1.7 min on 4 vCPUs (Intel Xeon).", "Together these used 13 vCPU-hours."]}}